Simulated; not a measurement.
{"formula": "Al2W3O12", "space_group": "Pbcn", "property": "Bader charges", "method": {"name": "r²SCAN, with Bader's analysis of the density", "program": "our DFT code", "known_error": "In our tests on over 100 crystals, our DFT code's and VASP's mean charges of an element differed by 0.01 e in the median, and by about 0.3 e at most, in perchlorates, where our DFT code's match a calculation with all the electrons."}, "notes": ["A Bader charge is not an oxidation state: in a salt it's usually smaller, and in an alloy it also counts how the atoms share the space.", "Our own script averages the atoms' charges, and gives any maximum of the density on a bond between two like atoms of a non-metal or metalloid to those atoms.", "The values leave out spin–orbit coupling.", "The remaining notes are on the crystal's structure and ground state.", "In a wide-gap oxide of Ti, V, Nb, Ta, Mo or W, the gap in r²SCAN is typically 0 to 15% below the measured edge of absorption, by our tests."], "structure": {"cell": {"a": 12.607, "b": 9.075, "c": 9.158}, "sites": [["Al", "8d", 0.1195, 0.2502, 0.0346], ["W", "4c", 0, 0.5239, 0.25], ["W", "8d", 0.1448, 0.1029, 0.3805], ["O", "8d", 0.0208, 0.1815, 0.4263], ["O", "8d", 0.0642, 0.3652, 0.8818], ["O", "8d", 0.0961, 0.4099, 0.1651], ["O", "8d", 0.1394, 0.0902, 0.9076], ["O", "8d", 0.1703, 0.1369, 0.193], ["O", "8d", 0.2444, 0.1818, 0.4922]], "relaxed_in": "r²SCAN", "starting_structure": "a calculated one from the Materials Project"}, "values": {"mean_charges_e": {"Al": 2.62, "W": 3.03, "O": -1.19}, "mean_basin_volumes_Å3": {"Al": 3.2, "W": 11.9, "O": 17.3}}, "ground_state": {"method": "r²SCAN", "program": "our DFT code", "energy_above_hull_meV_per_atom": 12, "magnetic_order": "none"}, "notes_on_the_results": {"notes": ["The basins leave out 5% of the cell, where the density is under 0.001 electrons per bohr³.", "The remaining notes are on the crystal's structure and ground state.", "The crystal's relaxation began in space group P2_1/c with 68 atoms in the primitive cell, and ended within 0.03 Å of the higher symmetry of space group Pbcn."]}, "run_times": {"this_property": ["Our DFT code, r²SCAN single point with Bader charges (68 atoms, 36 k-points): 44 s on 16 vCPUs (AMD EPYC)."]}}